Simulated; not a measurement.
{"formula": "Au5Zn8", "space_group": "I-43m", "property": "surface energy and work function", "of": {"face": "(1 1 0)", "terminations": ["Au4Zn4, with Zn at 1.40 Å beneath it as cut", "Zn, with 2 Zn at 0.51 Å beneath it as cut"]}, "method": {"name": "r²SCAN on a slab", "program": "dft", "known_error": "In our r²SCAN tests, work functions were 0.2 eV too low on average and up to 0.7 (37 faces of 16 crystals), and five elements' mean surface energies within 21% of measurement; compounds' are untested."}, "notes": ["The surface stress is rough: in our test on one face of a metal, it went from 0.8 to 1.9 N/m with the mesh and the thickness.", "The cut breaks 31.0 Au–Zn (2.61 to 2.97 Å), 14.7 Zn–Zn (2.74 to 2.86 Å) and 4.9 Au–Au (2.91 Å) bonds per nm², for the two new faces together.", "The slab's two sides differ, so its energy and stress are their means, and any pair of numbers is in the order of the terminations.", "The slab is bare and stoichiometric. A learned potential (PET-OMat) chose its cut and starting positions, from which r²SCAN relaxed it, with its middle held. A reconstruction may have been missed, and no other thickness was tried.", "The values leave out spin–orbit coupling."], "caution": "Some of these results are doubtful; see the notes after them.", "structure": {"cell": {"a": 9.304}, "sites": [["Au", "8c", 0.1894, 0.1894, 0.1894], ["Au", "12e", 0.3517, 0, 0], ["Zn", "8c", 0.3936, 0.3936, 0.3936], ["Zn", "24g", 0.1836, 0.1836, 0.4735]], "relaxed_in": "r²SCAN", "starting_structure": "a measured one from the Crystallography Open Database", "slab": {"atoms": 52, "thickness_A": 13.2, "surface_cell": {"a": 8.06, "b": 8.06, "gamma": 109.5}}}, "values": {"mean_surface_energy_J_per_m2": 0.97, "work_function_eV": [4.72, 4.58], "mean_tensile_surface_stress_averaged_over_directions_N_per_m": 2.3, "outer_atoms_move_out_from_slab_middle_A": [{"Zn": {"least": 0.07, "greatest": 0.25}, "Au": {"least": -0.24, "greatest": 0.02}}, {"Zn": -0.44}]}, "ground_state": {"method": "r²SCAN", "program": "dft", "energy_above_hull_meV_per_atom": 26, "magnetic_order": "none"}, "notes_on_the_results": {"notes": ["Relaxing forms new Zn–Zn bonds of 2.65 Å in place of severed ones.", "It moves Zn atoms by up to 1.1 Å, so the values are of a face that has rearranged, and may no longer end as it was cut.", "Another cut of this face gives 0.98 J/m²."]}, "run_times": {"this_property": ["The learned potential PET-OMat, first guess at the structure, which DFT may not use (26 atoms): 12 s on 4 vCPUs (AMD EPYC).", "The learned potential PET-OMat, screening and relaxations of candidate slabs, 5 runs: from 2.3 min (at most 112 atoms, 1 face) to 9.1 min (at most 112 atoms, 5 faces) on 16 vCPUs, summing to 29 min.", "r²SCAN relaxation in a fixed cell, 8 runs (cell with vacuum): from 61 s (52 atoms, 25 k-points, 5 steps) to 4.0 min (78 atoms, 15 k-points, 10 steps) on 16 vCPUs (AMD EPYC), summing to 19 min.", "r²SCAN single point, 11 runs: from 72 s (52 atoms, 49 k-points, cell with vacuum) to 6.0 min (78 atoms, 36 k-points, cell with vacuum) on 16 vCPUs, summing to 34 min.", "Together these used 22 vCPU-hours.", "These runs were for 8 cuts of its faces together."]}}